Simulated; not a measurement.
{"stack_from_the_bottom_up": "Cu(111) | about 10 Å of melt-quenched Ta2ON | Cu(111)", "subject": "The electrical resistance and the adhesion of a thin melt-quenched film between two conductors, as at the floor of a via in a chip's wiring.", "series": ["Conductors on both sides of about 10 Å of melt-quenched Ta2ON (what changes is the conductor)", "Liners between two crystals of Cu(111) (what changes is the liner, which is one sheet, a film of about 1 nm, or a few such films)"], "method": {"structure": "Plane-wave PAW r²SCAN in our DFT code, at 0 K, with a smooth cutoff centred on 540 eV and no spin–orbit coupling. The slab has 200 atoms and 78 Å², with vacuum beyond it and a dipole correction. Its crystals share one plane lattice, at which each bulk was relaxed along the normal. Each lead's outer planes keep that bulk's spacing, and the upper ones move as one block. The rest was relaxed with 10 k-points in the plane and 0.2 eV of Gaussian smearing, without spin.", "search": "The film's atoms were placed at random and heated to 4750 K between frozen leads, at a chosen density, on the learned potential PET-MAD-XS. It was cooled at once or within up to 7 ps (with every mass set to 40 u), and then briefly warmed to 700 K with the leads and its thickness free. Of 45 such quenches, PET-MAD picked the lowest that kept both leads whole and were nowhere much ordered, or else the least ordered. r²SCAN relaxed 3, which can order one further, and its lowest is given. So they're small samples of a very fast quench, chosen against order, and neither the film's lowest form nor a deposited film.", "resistance": "Landauer transmission at zero bias between two semi-infinite perfect crystals, from plane-wave PAW DFT in our DFT code, in r²SCAN, PBEsol and LAK (the meta-GGA of Lebeda, Aschebrock and Kümmel), all on one structure. The junction's potential comes from a slab of 340 atoms, with about 15 Å or more of each crystal, k-points that span 38 Å or more, a Gaussian smearing of 0.1 eV and no search for lower electronic states. Each crystal's potential comes from a bulk run of its own. The plane waves fade out smoothly around 540 eV in r²SCAN, 510 eV in PBEsol and 570 eV in LAK. The conductance per area, G, is averaged over the electrons' energies at 300 K, with the atoms at rest, and is summed over 74 inequivalent k-points in r²SCAN, on a fixed mesh of 12×12. With G₁ and G₂ the perfect crystals' ballistic conductances, the specific resistance is 1/G − (1/G₁ + 1/G₂)/2, a formula that takes the arriving electrons' directions to be randomised. 1 fΩ m² is 10⁻¹⁵ Ω m².", "adhesion": "The stack is parted at the weakest rigid cut that was found, which may run through the film, along one of its faces or just inside a lead. The rigid work of separation leaves each half's atoms as they were. The potentials ranked 108 partings, and r²SCAN their best 3. The relaxed work is the same cut's, and is lowered by any energy that the quenched film frees by rearranging, so that cut or another may relax to much less. The whole film is also parted rigidly from each lead, which strips off any of its light atoms that have bonded to that lead, and can leave one with no neighbour. Each half keeps the stack's plane lattice, and for the relaxed work was shaken and relaxed by r²SCAN, with no search for reconstructions. The energies are single points with 22 k-points and 0.15 eV of smearing, extrapolated to none, each with a search for lower electronic states, which tries other magnetic orders in r²SCAN only. PBEsol and RPBE use r²SCAN's structures, scaled evenly to their own mean volume of the two leads."}, "checks_and_errors": {"resistance": "This method missed its lab check. On sharp joins of 27 pairs of elemental metals, the main method differed from the resistances measured in cold, mostly sputtered multilayers by a factor of 1.8 on average, with 16 too high, and several off by over threefold. A magnet counted by a quarter of the sum of its two spins' resistances. Without the 4 pairs that mix most in those samples the mean factor was 1.6. Where two pairs' measurements differ by over 75%, it ordered them rightly 83% of the time. Through a layer of h-BN it was many orders of magnitude under the one measurement, whose transferred sheet may not have been in clean contact. We found no usable measurement for a conducting liner, a residue or a compound's join. As a second code, SIESTA with TBtrans repeated 88 of our smaller junctions in PBEsol, on the same structures and by the same formula. Of those, 53 had a liner or residue, and 81 were drawn at random. It gave no result on 2 more. It hadn't finished 2 more. Our DFT code's whole resistance differed from SIESTA's by a median 1.9%, and by at most 17%.", "adhesion": "Works of adhesion missed our lab check, on 12 similar pairs, nearly all with Cu. Clean cells at 0 K differed from the measurements, most of which were made hot, by 99% of their size on average (10 too high).", "our_tests_of_these_stacks": "In 12 stacks without a quenched film, longer leads with refined k-points moved the resistance by under 4%, but by 9% through graphene, and in eight denser k-points moved the work by under 1%. The other samples show how much the arrangement matters. No wider repeat or slower quench was tried.", "limits": "Each sample is one small periodic patch, whose atoms are at rest. Semilocal functionals can make an oxide or a nitride conduct too well."}, "layers_in_r²SCAN": {"lower Cu": {"crystal": "fcc", "surface_cells": 14, "principal_strains_in_the_plane_percent": [0.0, 0.0], "strain_along_the_normal_percent": 0.0}, "Ta2ON": {"atoms": {"Ta": 30, "O": 15, "N": 15}, "atoms_per_nm2": 77.4, "range_of_their_heights_A": 8.15}, "upper Cu": {"crystal": "fcc", "surface_cells": 14, "principal_strains_in_the_plane_percent": [0.0, 0.0], "strain_along_the_normal_percent": 0.0, "least_angle_between_its_closest_rows_and_those_of_the_crystal_below_deg": 0, "orientation": "the lower lead's, turned by 180° about the normal"}}, "resistance": {"by_method": {"r²SCAN": {"specific_resistance_fOhm_m2": 4.7, "conductance_per_fOhm_m2": 0.1788, "perfect_crystal's_ballistic_conductance_per_fOhm_m2": 1.12, "percent_of_channels_reflected": 84.0, "change_in_the_resistance_on_every_other_k_point_percent": -0.6}, "PBEsol": {"specific_resistance_fOhm_m2": 4.37, "conductance_per_fOhm_m2": 0.1897, "perfect_crystal's_ballistic_conductance_per_fOhm_m2": 1.11, "percent_of_channels_reflected": 83.0, "change_in_the_resistance_on_every_other_k_point_percent": -0.5}, "LAK": {"specific_resistance_fOhm_m2": 4.93, "conductance_per_fOhm_m2": 0.1715, "perfect_crystal's_ballistic_conductance_per_fOhm_m2": 1.12, "percent_of_channels_reflected": 84.6, "change_in_the_resistance_on_every_other_k_point_percent": -0.8}}, "range_across_methods_as_percent_of_their_mean": 12.0, "what_it_adds_to_a_via_of_10_by_10_nm_in_r²SCAN_ohm": 47.0}, "adhesion": {"the weakest cut": {"rigid_work_of_separation_J_m2": {"r²SCAN": 2.91, "PBEsol": 3.04, "RPBE": 2.06}, "relaxed_work_of_separation_J_m2": {"r²SCAN": 2.71, "PBEsol": 2.86, "RPBE": 1.82}, "where": "The cut leaves the film whole, and tears 14 Cu from the upper lead (whose planes have 14).", "work_functions_of_the_relaxed_faces_in_r²SCAN_eV": {"lower half": 4.28, "upper half": 4.84}}, "lower Cu | Ta2ON": {"rigid_work_of_parting_the_whole_film_from_that_lead_J_m2": {"r²SCAN": 3.41, "PBEsol": 3.57, "RPBE": 2.71}}, "Ta2ON | upper Cu": {"rigid_work_of_parting_the_whole_film_from_that_lead_J_m2": {"r²SCAN": 4.31, "PBEsol": 4.5, "RPBE": 3.56}}}, "other_samples": [{"upper_lead's_orientation": "turned by 180° about the normal from the given form's", "r²SCAN_energy_over_the_given_form_J_m2": 0.191, "r²SCAN_specific_resistance_fOhm_m2": 6.21, "r²SCAN_rigid_work_of_separation_J_m2": 2.91, "r²SCAN_relaxed_work_of_separation_J_m2": 2.76, "notes": ["The film is disordered, apart from any layering.", "The cut leaves the film whole, and tears 14 Cu from the upper lead (whose planes have 14).", "As the halves relaxed, none of the film's 60 atoms moved by over 0.5 Å, and the furthest went 0.3 Å.", "On parting, 1 Cu of the leads moved by over 1 Å (up to 1.1), and the relaxed work includes whatever that rebuilding gains."]}, {"upper_lead's_orientation": "turned by 180° about the normal from the given form's", "r²SCAN_energy_over_the_given_form_J_m2": 0.586, "r²SCAN_specific_resistance_fOhm_m2": 4.7, "r²SCAN_rigid_work_of_separation_J_m2": 2.78, "r²SCAN_relaxed_work_of_separation_J_m2": 2.02, "notes": ["The film is disordered, apart from any layering.", "The cut parts the whole film cleanly from the lower lead.", "As the halves relaxed, 43 of the film's 60 atoms moved by over 0.5 Å, and the furthest went 1.5 Å."]}], "bonds_and_charges_in_r²SCAN": {"Ta2ON": {"its_atoms": {"Ta": {"atoms": 30, "mean_bader_charge_e": 1.67}, "N": {"atoms": 15, "mean_bader_charge_e": -1.67}, "O": {"atoms": 15, "mean_bader_charge_e": -1.3}}, "their_neighbours": {"N-N": {"shortest_A": 2.49}, "N-O": {"shortest_A": 2.4}, "N-Cu": {"shortest_A": 2.07, "within_2.44_A": {"for_each_atom": 0.1, "mean_A": 2.17}}, "N-Ta": {"shortest_A": 1.97, "within_2.59_A": {"for_each_atom": 4.6, "mean_A": 2.14}}, "O-N": {"shortest_A": 2.4}, "O-O": {"shortest_A": 2.37}, "O-Cu": {"shortest_A": 2.64}, "O-Ta": {"shortest_A": 1.86, "within_2.53_A": {"for_each_atom": 3.6, "mean_A": 2.11}}, "Ta-N": {"shortest_A": 1.97, "within_2.59_A": {"for_each_atom": 2.3, "mean_A": 2.14}}, "Ta-O": {"shortest_A": 1.86, "within_2.53_A": {"for_each_atom": 1.8, "mean_A": 2.11}}, "Ta-Cu": {"shortest_A": 2.49, "within_3.32_A": {"for_each_atom": 1.9, "mean_A": 2.83}}, "Ta-Ta": {"shortest_A": 2.73, "within_3.48_A": {"for_each_atom": 7.3, "mean_A": 3.12}}}, "the_leads'_atoms_that_it_touches_beyond_that_range": {"Cu": {"atoms": 28, "mean_bader_charge_e": -0.19}}}, "the leads' deeper relaxed planes": {"lower Cu": {"Cu": {"atoms": 28, "mean_bader_charge_e": 0.0}}, "upper Cu": {"Cu": {"atoms": 28, "mean_bader_charge_e": 0.0}}}, "net_bader_charge_e_per_nm2": {"lower Cu": -2.8, "Ta2ON": 7.1, "upper Cu": -4.2}}, "notes": ["The film is disordered, apart from any layering: in its most ordered slice of 16 heavy atoms, the strongest Bragg peak off the normal has 0.80 of a lattice's amplitude, against 0.68 for random places.", "Of its 15 O atoms, the lower lead bonds to none and the upper to none.", "Of its 15 N atoms, the lower lead bonds to 1 and the upper to none.", "As the halves relaxed, 1 of the film's 60 atoms moved by over 0.5 Å, and the furthest went 0.7 Å."], "structure": {"about": "The relaxed slab. Its first 28 atoms and its next 28 are perfect crystal, which the lower and the upper lead continue.", "cell_A": [[8.7589, 0.0, 0.0], [2.1897, 8.8496, 0.0], [0.0, 0.0, 42.0]], "atoms_A": [["Cu", 5.839, 5.057, 8.564], ["Cu", 5.839, 7.585, 8.564], ["Cu", 3.65, 1.264, 8.564], ["Cu", 3.65, 3.793, 8.564], ["Cu", 3.65, 6.321, 8.564], ["Cu", 1.46, 0.0, 8.564], ["Cu", 1.46, 2.528, 8.564], ["Cu", 1.46, 5.057, 8.564], ["Cu", 10.219, 7.585, 8.564], ["Cu", 8.029, 1.264, 8.564], ["Cu", 8.029, 3.793, 8.564], ["Cu", 8.029, 6.321, 8.564], ["Cu", 5.839, 0.0, 8.564], ["Cu", 5.839, 2.528, 8.564], ["Cu", 5.109, 6.321, 6.5], ["Cu", 2.92, 0.0, 6.5], ["Cu", 2.92, 2.528, 6.5], ["Cu", 2.92, 5.057, 6.5], ["Cu", 2.92, 7.585, 6.5], ["Cu", 0.73, 1.264, 6.5], ["Cu", 9.489, 3.793, 6.5], ["Cu", 9.489, 6.321, 6.5], ["Cu", 7.299, 0.0, 6.5], ["Cu", 7.299, 2.528, 6.5], ["Cu", 7.299, 5.057, 6.5], ["Cu", 7.299, 7.585, 6.5], ["Cu", 5.109, 1.264, 6.5], ["Cu", 5.109, 3.793, 6.5], ["Cu", 6.721, 6.618, 32.862], ["Cu", 6.721, 4.09, 32.862], ["Cu", 6.721, 1.561, 32.862], ["Cu", 8.91, 7.883, 32.862], ["Cu", 8.91, 5.354, 32.862], ["Cu", 8.91, 2.826, 32.862], ["Cu", 0.152, 0.297, 32.862], ["Cu", 2.341, 6.618, 32.862], ["Cu", 2.341, 4.09, 32.862], ["Cu", 2.341, 1.561, 32.862], ["Cu", 4.531, 7.883, 32.862], ["Cu", 4.531, 5.354, 32.862], ["Cu", 4.531, 2.826, 32.862], ["Cu", 4.531, 0.297, 32.862], ["Cu", 5.991, 7.883, 34.927], ["Cu", 5.991, 5.354, 34.927], ["Cu", 5.991, 2.826, 34.927], ["Cu", 5.991, 0.297, 34.927], ["Cu", 8.181, 6.618, 34.927], ["Cu", 8.181, 4.09, 34.927], ["Cu", 8.181, 1.561, 34.927], ["Cu", 10.37, 7.883, 34.927], ["Cu", 1.611, 5.354, 34.927], ["Cu", 1.611, 2.826, 34.927], ["Cu", 1.611, 0.297, 34.927], ["Cu", 3.801, 6.618, 34.927], ["Cu", 3.801, 4.09, 34.927], ["Cu", 3.801, 1.561, 34.927], ["Cu", 8.101, 1.265, 14.639], ["Cu", 8.007, 3.836, 14.963], ["Cu", 8.068, 6.339, 14.887], ["Cu", 8.115, 8.835, 14.778], ["Cu", 5.881, 2.463, 14.731], ["Cu", 5.737, 5.024, 14.709], ["Cu", 5.863, 7.543, 14.919], ["Cu", 3.675, 1.241, 14.821], ["Cu", 3.606, 3.793, 14.951], ["Cu", 3.613, 6.387, 14.468], ["Cu", 1.502, 0.024, 14.928], ["Cu", 1.436, 2.6, 14.938], ["Cu", 1.449, 5.113, 14.676], ["Cu", 10.304, 7.661, 14.647], ["Cu", 7.302, 2.553, 12.681], ["Cu", 7.295, 5.058, 12.772], ["Cu", 7.303, 7.578, 12.734], ["Cu", 5.093, 1.247, 12.702], ["Cu", 5.073, 3.772, 12.709], ["Cu", 5.147, 6.323, 12.625], ["Cu", 5.117, 8.825, 12.736], ["Cu", 2.907, 2.525, 12.781], ["Cu", 2.906, 5.018, 12.641], ["Cu", 2.921, 7.641, 12.57], ["Cu", 0.776, 1.275, 12.688], ["Cu", 9.463, 3.776, 12.725], ["Cu", 9.479, 6.342, 12.671], ["Cu", 7.297, 0.023, 12.612], ["Cu", 6.562, 3.809, 10.644], ["Cu", 6.592, 6.325, 10.619], ["Cu", 4.383, -0.003, 10.639], ["Cu", 4.365, 2.533, 10.644], ["Cu", 4.379, 5.058, 10.613], ["Cu", 4.396, 7.593, 10.598], ["Cu", 2.204, 1.265, 10.641], ["Cu", 2.18, 3.774, 10.628], ["Cu", 2.185, 6.319, 10.606], ["Cu", -0.001, 0.027, 10.587], ["Cu", 8.756, 2.536, 10.626], ["Cu", 8.752, 5.054, 10.646], ["Cu", 8.754, 7.59, 10.609], ["Cu", 6.554, 1.289, 10.616], ["Cu", 8.934, 2.721, 26.867], ["Cu", 8.758, 0.291, 26.273], ["Cu", 2.6, 6.704, 26.792], ["Cu", 2.322, 4.207, 26.353], ["Cu", 2.238, 1.726, 26.065], ["Cu", 4.543, 8.182, 26.512], ["Cu", 4.575, 5.118, 26.813], ["Cu", 4.455, 2.728, 26.504], ["Cu", 4.648, 0.259, 26.698], ["Cu", 6.441, 6.68, 26.897], ["Cu", 6.789, 4.133, 26.598], ["Cu", 6.679, 1.621, 26.562], ["Cu", 8.891, 7.751, 26.584], ["Cu", 8.939, 5.312, 26.712], ["Cu", 8.179, 4.073, 28.777], ["Cu", 8.121, 1.513, 28.749], ["Cu", 10.362, 7.884, 28.702], ["Cu", 1.655, 5.359, 28.717], ["Cu", 1.646, 2.841, 28.722], ["Cu", 1.543, 0.345, 28.617], ["Cu", 3.893, 6.635, 28.787], ["Cu", 3.777, 4.036, 28.779], ["Cu", 3.749, 1.555, 28.65], ["Cu", 5.957, 7.965, 28.833], ["Cu", 6.007, 5.308, 28.843], ["Cu", 5.95, 2.821, 28.675], ["Cu", 6.002, 0.278, 28.734], ["Cu", 8.161, 6.607, 28.749], ["Cu", 7.468, 5.35, 30.834], ["Cu", 7.431, 2.818, 30.797], ["Cu", 7.441, 0.291, 30.814], ["Cu", 9.651, 6.624, 30.785], ["Cu", 9.648, 4.1, 30.8], ["Cu", 0.865, 1.573, 30.776], ["Cu", 3.07, 7.9, 30.777], ["Cu", 3.079, 5.362, 30.809], ["Cu", 3.062, 2.817, 30.808], ["Cu", 3.038, 0.327, 30.808], ["Cu", 5.275, 6.626, 30.845], ["Cu", 5.255, 4.076, 30.826], ["Cu", 5.239, 1.559, 30.769], ["Cu", 7.453, 7.886, 30.815], ["Ta", 2.405, 1.693, 17.183], ["N", 3.274, 7.592, 20.581], ["Ta", 5.557, 6.963, 19.379], ["Ta", 7.128, 7.339, 21.923], ["Ta", 2.115, 6.38, 19.278], ["Ta", 1.562, 6.338, 24.54], ["O", 2.059, 5.841, 17.143], ["Ta", 3.931, 0.436, 24.252], ["Ta", 9.305, 7.292, 17.085], ["O", 6.559, 8.689, 20.446], ["Ta", 1.326, 3.324, 19.979], ["O", 6.358, 3.17, 17.541], ["Ta", 4.03, 6.854, 16.962], ["O", 4.313, 4.717, 23.331], ["Ta", 8.413, 8.471, 19.591], ["Ta", 8.553, 3.441, 24.516], ["Ta", 4.116, 1.642, 21.474], ["Ta", 10.177, 7.912, 21.762], ["O", 6.109, 2.138, 21.143], ["N", 3.039, 7.254, 23.218], ["N", 7.411, 7.139, 18.157], ["Ta", 8.067, 1.828, 21.859], ["Ta", 8.256, 5.654, 19.559], ["Ta", 3.434, 5.878, 21.774], ["N", 4.217, 2.288, 23.334], ["Ta", 6.78, 8.828, 17.079], ["Ta", 2.552, 3.523, 23.806], ["O", 2.407, 8.015, 18.035], ["N", 5.447, 6.162, 21.363], ["N", 7.157, 4.682, 23.166], ["N", 6.614, 0.375, 17.656], ["N", 3.984, 5.787, 18.828], ["O", 4.279, 1.851, 17.881], ["O", 4.365, 3.596, 20.462], ["Ta", 7.438, 6.142, 24.685], ["Ta", 9.635, 4.248, 17.244], ["Ta", 6.28, 4.267, 21.1], ["O", 6.018, 7.281, 23.663], ["N", 7.119, 2.143, 23.633], ["Ta", 9.076, 5.106, 22.274], ["Ta", 6.775, 0.23, 24.197], ["O", 2.145, 4.075, 21.795], ["N", 8.758, 7.101, 23.206], ["O", 2.608, 3.506, 18.188], ["Ta", 1.136, 0.311, 23.85], ["Ta", 1.076, 0.446, 19.475], ["O", 2.549, 1.664, 20.219], ["Ta", 6.822, 5.359, 17.095], ["N", 6.313, 4.966, 19.13], ["O", 7.871, 0.6, 20.181], ["Ta", 5.7, 3.475, 24.235], ["N", 4.768, 4.921, 16.54], ["Ta", 7.642, 1.931, 17.0], ["O", 2.753, 0.459, 22.527], ["N", 8.28, 3.719, 20.753], ["N", 4.86, 8.538, 18.088], ["N", 0.536, 2.159, 18.176], ["Ta", 4.424, 6.339, 24.648], ["Ta", 4.641, 3.879, 18.288], ["O", 0.979, 2.213, 23.165]]}, "run_times": ["r²SCAN relaxation of a bulk crystal, in our DFT code (1 atoms): 5 s on 8 vCPUs (AMD EPYC).", "r²SCAN relaxation of the bulk crystals on their common plane lattice, in our DFT code (1 atoms): 5 s on 16 vCPUs (AMD EPYC).", "melting and quenching of the film with the learned potentials PET-MAD-XS and PET-MAD (200 atoms): 2,063 s on 16 vCPUs (AMD EPYC).", "r²SCAN relaxation of the stack, in our DFT code, 3 runs (200 atoms): 97 to 157 s each on one H200.", "r²SCAN single point, in our DFT code, 31 runs (42 to 200 atoms): 30 to 364 s each on one H200.", "search for the weakest rigid cut with the learned potentials PET-MAD-XS and PET-MAD, 3 runs (200 atoms): 135 to 227 s each on 16 vCPUs (AMD EPYC, Intel Xeon).", "r²SCAN relaxation of one of the parted halves, in our DFT code, 6 runs (56 to 144 atoms): 13 to 73 s each on one H200.", "PBEsol relaxation of a bulk crystal, in our DFT code (1 atoms): 4 s on 8 vCPUs (AMD EPYC).", "PBEsol single point, in our DFT code, 9 runs (56 to 200 atoms): 17 to 88 s each on one H200.", "RPBE relaxation of a bulk crystal, in our DFT code (1 atoms): 5 s on 8 vCPUs (AMD EPYC).", "RPBE single point, in our DFT code, 9 runs (56 to 200 atoms): 19 to 94 s each on one H200.", "r²SCAN transmission in our DFT code, 3 runs (340 atoms): 193 to 218 s each on one H200.", "PBEsol transmission in our DFT code (340 atoms): 183 s on one H200.", "LAK transmission in our DFT code (340 atoms): 232 s on one H200."]}